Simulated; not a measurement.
{"formula": "KNaNbOF5", "space_group": "Pna2_1", "property": "spin–orbit splittings at the band edges", "method": {"name": "r²SCAN with spin–orbit coupling", "program": "dft", "known_error": "In our tests on 11 semiconductors with no atom heavier than tellurium, r²SCAN's split-off energies were typically 5% under the measured ones (in Carrier and Wei, arXiv:cond-mat/0403409), while its gaps are usually too narrow, and its spin splittings have had only one test against measurement (Sakano et al., arXiv:1205.3005)."}, "notes": ["The bands, and so the gap, were made self-consistent with spin–orbit coupling, with no atom moved.", "Coordinates of k are in the reciprocal axes of the conventional cell.", "The remaining notes are on the crystal's structure and ground state.", "In a wide-gap oxide of Ti, V, Nb, Ta, Mo or W, the gap in r²SCAN is typically 0 to 15% below the measured edge of absorption, by our tests."], "values": {"r²SCAN_gap_without_the_coupling_eV": 5.21, "r²SCAN_gap_with_the_coupling_eV": 5.19, "valence_top_at": "Γ", "conduction_bottom_at": "near k = (0, 0.33, 0)", "valence_spin_splitting_meV": 0, "valence_spin_splitting_coefficient_α_eV_Å": "under 0.05", "conduction_spin_splitting_meV": 2}, "structure": {"cell": {"a": 11.837, "b": 5.884, "c": 8.143}, "sites": [["K", "4a", 0.0402, 0.0331, 0], ["Na", "4a", 0.1374, 0.5508, 0.246], ["Nb", "4a", 0.1519, 0.5412, 0.7394], ["O", "4a", 0.2209, 0.902, 0.199], ["F", "4a", 0.003, 0.2842, 0.2762], ["F", "4a", 0.0467, 0.285, 0.705], ["F", "4a", 0.126, 0.647, 0.5152], ["F", "4a", 0.1396, 0.4641, 0.9727], ["F", "4a", 0.2116, 0.837, 0.8019]], "relaxed_in": "r²SCAN", "starting_structure": "a measured one from the Crystallography Open Database"}, "ground_state": {"method": "r²SCAN", "program": "dft", "energy_above_hull_meV_per_atom": 4, "magnetic_order": "none"}, "notes_on_the_results": {"notes": ["Without the coupling, neither edge is a threefold level that lies clear of the other bands, so no split-off energy is given.", "Spins at the valence edge: the band's two branches lie within 1 meV of each other. Near Γ they have no splitting that is linear in k, or one with a coefficient under 0.05 eV Å. The fit gives about 0.014, which is too small to be resolved here.", "Spins at the conduction edge: the band's two branches lie 2.5 meV apart. The edge lies 0.178 Å⁻¹ from the zone-boundary point k = (0, 0.5, 0), where time reversal makes them meet, and 3.5 meV lower than the band there. That is more than the splitting, so the edge has been moved by something else, and no linear coefficient describes it."]}, "run_times": {"this_property": ["r²SCAN+SOC single point with band energies (36 atoms, 16 k-points, with a search for the band edges over many further k-points): 3.7 min on 16 vCPUs (AMD EPYC)."]}}